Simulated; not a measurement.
{"formula": "NaCo2O4", "space_group": "Pmmn", "property": "Bader charges", "method": {"name": "r²SCAN+U (U = 2.3 eV on Co), with Bader's analysis of the density", "program": "our DFT code", "known_error": "In our tests on over 100 crystals, our DFT code's and VASP's mean charges of an element differed by 0.01 e in the median, and by about 0.3 e at most, in perchlorates, where our DFT code's match a calculation with all the electrons."}, "notes": ["Sites are numbered by element in the order of the structure's list, and are given only where an element's atoms differ by 0.05 e or more.", "A Bader charge is not an oxidation state: in a salt it's usually smaller, and in an alloy it also counts how the atoms share the space.", "Our own script averages the atoms' charges, and gives any maximum of the density on a bond between two like atoms of a non-metal or metalloid to those atoms.", "The remaining notes are on the crystal's structure and ground state.", "In our tests on oxides, the gap in r²SCAN with a U missed measured ones by 0.5 eV on average, and was about as often too wide as too narrow.", "r²SCAN+U can choose the wrong magnetic order, or give one to a crystal that really has none."], "structure": {"origin_choice": 2, "cell": {"a": 5.625, "b": 11.051, "c": 4.845}, "sites": [["Na", "2a", 0.25, 0.25, 0.1551], ["Na", "2b", 0.25, 0.75, 0.4821], ["Co", "4c", 0, 0, 0], ["Co", "4e", 0.25, 0.0026, 0.5015], ["O", "4e", 0.25, 0.0882, 0.8401], ["O", "4e", 0.25, 0.5857, 0.1667], ["O", "8g", 0.0014, 0.5892, 0.6708]], "relaxed_in": "r²SCAN+U (U = 2.3 eV on Co)", "starting_structure": "a calculated one from the Materials Project"}, "values": {"mean_charges_e": {"Na": 0.9, "Co": 1.58, "O": -1.02}, "charges_of_unlike_sites_e": {"Co1": 1.67, "Co2": 1.5, "O1": -0.99, "O2": -0.98, "O3": -1.05}, "mean_basin_volumes_Å3": {"Na": 8.9, "Co": 6.9, "O": 13.1}}, "ground_state": {"method": "r²SCAN+U", "program": "our DFT code", "energy_above_hull_meV_per_atom": 0, "magnetic_order": "antiferromagnetic"}, "run_times": {"this_property": ["Our DFT code, r²SCAN+U single point with Bader charges (56 atoms, 72 k-points, spin-polarised): 2.8 min on 16 vCPUs (AMD EPYC)."]}}